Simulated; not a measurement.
{"material": "amorphous SiO₂/largely crystalline HfO₂ with an oxide layer of 50% Ge and 50% Lu, at 10.9×10¹⁴ cations/cm²", "family": "thinner and thicker dipole layers between amorphous silica and largely crystalline hafnia", "design": {"dopant": "Ge", "codopant": "Lu", "share": 50, "cations": 12}, "added_cations_1e14_per_cm2": {"Ge": 5.44, "Lu": 5.44}, "method": "Learned potentials made this structure. NEP89 quenched the two films, and PET-MAD relaxed them, and then, with every mass set to 25 u, melted the middle of the stack at 5000 K, held it at 3200 K for 4.5 ps, cooled it to 1400 K in 9 ps and then to 100 K, and relaxed it. r²SCAN at 500 eV (PAW, Γ point, dipole correction) then relaxed it for up to 12 steps, towards 0.12 eV/Å. Atoms tagged 0 stayed where the potentials put them, and those tagged 2 moved as one body. The undoped stacks' and crystalline oxides' values were calculated beforehand in the DFT code, with the same PAW files. A threshold shift is the vacuum step of a blank, which is the same stack with a layer of HfO₂, less this stack's. The blank's layer has as many cations as this one. What HSE06 adds to the blank is taken from a blank with eight. No cell was tested for whether bonds still join the silica to the hafnia.", "check_against_measurements": "At this dose the method failed its check. With La, Al and Y, mean shifts from the blank were 0.37 V off, where predicting no shift gives 0.29, though the three came out in the measured order. From the stack with no layer, which wasn't the check's zero, they were 0.20 V off. The measured values were interpolated or scaled from other doses, and the other elements and quantities are unchecked at this one. No measured shift was compared for Ge. No measured shift was compared for Lu.", "limits": "There is no silicon channel, gate metal or fixed charge, and the layer was put at the interface by hand. The potentials have no explicit long-range electrostatics. PET-MAD's energies favour large dipoles more than r²SCAN's do, so it probably exaggerates differences between layers. The slab's free faces can set its gap. The melt's height is fixed by an assumed volume for each oxide, which the added thickness mostly repeats.", "note": "This is one small glass. Its step scatters from glass to glass by 0.6 to 1.2 V, depending on the layer, so only the mean of many is a prediction. A state's shares are as the DFT code divides it among the atoms, and another division would give other shares.", "zero_of_the_shifts": "The blank only adds HfO₂ to HfO₂, which should shift nothing, yet its vacuum step lies 0.41 ± 0.05 V from that of the stack with no layer, for an unknown cause. So the zero of these shifts is unsure by about that much, and those from the blank were mostly more negative than the measured ones. This layer's mean shift is negative from the blank and positive from the stack with no layer, so the calculation doesn't show which way it moves a threshold.", "threshold_shift_of_all_cells_V": {"mean": -0.181, "standard_error": 0.082, "cells": 127, "mean_from_the_stack_with_no_layer": 0.219}, "r2SCAN": {"vacuum_step_hafnia_less_silica_eV": -1.985, "slab_gap_eV": 4.02, "highest_filled_state_shares": {"O": 0.95, "Si": 0.01, "Hf": 0.01, "Ge": 0.02, "Lu": 0.02}, "lowest_empty_state_shares": {"O": 0.41, "Si": 0.0, "Hf": 0.58, "Ge": 0.0, "Lu": 0.0}, "threshold_shift_V": 0.842, "largest_force_left_eV_per_angstrom": 0.053, "dopants": {"Ge": {"effective_coordination_number": 4.07, "oxygen_bond_angstrom": 1.766, "share_of_its_oxygens_on_Si": 0.25, "share_of_its_oxygens_on_Hf": 0.35}, "Lu": {"effective_coordination_number": 5.55, "oxygen_bond_angstrom": 2.224, "share_of_its_oxygens_on_Si": 0.19, "share_of_its_oxygens_on_Hf": 0.63}}, "Si_O_Si_bridges": 43, "oxygens_on_one_Si": 10, "O_O_bonds": 0}, "structure_from_the_learned_potentials": {"cell_angstrom": [10.5, 10.5, 31.0], "elements": "O O O O O O Si O Si Si Si O O O O O Si Si Si O O O O O O Si Si Si O O O Si O O O O Si O O O O Si O O O O Si Si O O Si Si O O Si O O O O O Si Si Si Si O O O Si O O O Si O O Hf O O Hf O Hf O O O Hf O Hf O O O O Hf O Hf Hf Hf Hf O O O O O O Hf O O O Hf O Hf O O O O Hf O O Hf Hf O O O Hf O O Hf O Hf O O O Hf Hf O O O Hf Hf O O O O Hf O O O Ge O O O O Lu Ge O O Ge O O O O Ge O O O O Lu Lu O Lu O Ge Lu Lu O O O Ge O", "tags": "101110011011010001010010011000100001011110010000100011110011111001010101211122122221221112212111211211222111121122221212211221122111221221112221111111111111111111111111111111111", "positions_angstrom": [[7.702, 2.667, 9.98], [5.072, 6.774, 6.78], [5.539, 6.21, 10.301], [7.755, 4.565, 11.816], [2.956, 7.828, 14.602], [7.881, 7.636, 6.442], [1.552, 8.604, 6.785], [6.004, 8.68, 11.111], [3.953, 5.965, 10.096], [4.148, 9.952, 6.617], [8.413, 0.516, 12.118], [3.254, 7.454, 10.35], [2.979, 3.093, 6.687], [3.363, 2.384, 12.364], [3.766, 5.393, 8.509], [9.77, 1.144, 8.874], [4.413, 2.364, 6.918], [5.975, 9.386, 12.563], [8.202, 1.289, 9.278], [3.582, 4.83, 11.216], [1.189, 4.68, 8.268], [5.832, 3.13, 6.61], [0.91, 1.917, 14.345], [2.469, 7.542, 7.649], [9.342, 5.638, 5.721], [1.711, 8.07, 10.616], [3.511, 0.799, 12.155], [9.357, 4.074, 6.168], [6.7, 7.83, 8.634], [0.802, 9.751, 7.648], [0.935, 6.77, 10.078], [0.252, 5.694, 9.13], [4.373, 0.968, 6.07], [9.897, 6.681, 8.129], [2.63, 5.498, 6.186], [8.012, 6.954, 10.694], [3.447, 0.871, 9.071], [7.885, 2.011, 12.457], [1.098, 9.527, 10.065], [5.624, 3.185, 11.597], [9.586, 6.162, 12.564], [7.42, 2.819, 6.89], [1.883, 1.278, 8.888], [4.412, 4.232, 13.808], [0.444, 3.66, 6.08], [4.423, 2.023, 8.506], [1.805, 4.212, 6.812], [0.62, 0.262, 8.888], [7.451, 9.983, 12.895], [3.784, 10.035, 8.21], [9.432, 7.019, 6.589], [6.34, 7.835, 7.056], [2.145, 0.217, 12.791], [9.727, 4.943, 10.138], [6.562, 7.45, 10.197], [1.154, 4.27, 21.718], [8.34, 2.939, 5.482], [7.462, 1.465, 7.823], [4.822, 0.025, 12.775], [3.706, 0.49, 10.592], [4.25, 3.75, 12.287], [8.794, 5.659, 11.272], [4.167, 6.834, 17.442], [3.541, 6.37, 7.234], [8.438, 3.956, 7.566], [8.116, 0.204, 10.504], [2.795, 9.296, 5.912], [7.215, 3.109, 11.461], [5.598, 9.187, 6.492], [9.957, 0.388, 12.601], [0.24, 7.899, 6.045], [0.753, 0.451, 13.619], [7.747, 3.098, 23.5], [8.871, 4.3, 17.309], [6.979, 8.264, 18.443], [4.144, 1.87, 16.702], [7.746, 10.1, 23.5], [3.908, 1.345, 23.997], [6.326, 4.282, 16.391], [1.243, 6.594, 25.092], [7.79, 1.347, 25.457], [10.275, 6.596, 23.698], [10.274, 3.096, 23.7], [6.87, 3.373, 21.413], [2.537, 4.844, 25.468], [1.243, 3.094, 25.093], [0.76, 9.084, 17.327], [10.483, 6.493, 20.422], [7.173, 8.735, 16.334], [7.79, 4.846, 25.455], [6.497, 3.093, 25.087], [5.221, 6.96, 18.697], [9.16, 4.845, 23.985], [10.236, 3.085, 21.115], [1.668, 6.224, 21.571], [8.391, 10.357, 21.072], [0.097, 1.344, 25.513], [5.012, 3.192, 20.686], [0.162, 9.938, 20.218], [5.35, 1.343, 25.518], [3.524, 5.0, 21.869], [1.776, 8.227, 21.488], [1.243, 10.093, 25.093], [0.096, 4.846, 25.514], [2.496, 6.598, 23.511], [8.869, 4.45, 21.739], [9.126, 5.577, 19.217], [7.621, 3.735, 19.555], [2.972, 2.994, 21.333], [10.273, 10.094, 23.702], [7.662, 6.836, 19.911], [3.765, 1.098, 21.863], [5.021, 10.094, 23.705], [6.497, 6.593, 25.086], [2.538, 1.348, 25.469], [5.35, 8.343, 25.518], [5.071, 10.207, 20.694], [9.16, 1.345, 23.985], [9.192, 1.49, 21.933], [2.495, 3.099, 23.51], [7.748, 6.598, 23.5], [6.876, 7.336, 21.664], [6.852, 1.394, 16.998], [2.538, 8.347, 25.467], [3.909, 8.344, 23.995], [8.664, 8.453, 21.936], [1.632, 4.713, 18.26], [5.35, 4.844, 25.518], [7.789, 8.346, 25.454], [1.499, 8.093, 12.226], [1.86, 10.254, 21.397], [8.122, 2.517, 17.967], [0.096, 8.343, 25.515], [5.021, 3.094, 23.705], [8.806, 9.058, 18.264], [6.497, 10.093, 25.087], [9.161, 8.344, 23.984], [10.465, 3.867, 19.253], [6.626, 1.056, 21.211], [5.054, 8.418, 21.777], [5.022, 6.593, 23.703], [3.908, 4.844, 23.996], [2.495, 10.1, 23.511], [1.323, 1.743, 21.109], [2.986, 7.904, 17.553], [5.28, 0.635, 17.097], [9.854, 1.852, 16.856], [0.225, 7.218, 14.794], [0.2, 6.334, 17.894], [9.723, 3.983, 14.776], [2.429, 9.287, 15.923], [0.25, 2.857, 15.648], [2.799, 3.614, 19.436], [5.768, 8.243, 13.706], [10.096, 5.596, 14.13], [6.869, 9.152, 20.305], [0.708, 9.894, 14.815], [8.492, 6.203, 15.082], [5.482, 10.093, 18.533], [5.726, 8.464, 15.406], [5.098, 6.981, 16.106], [1.554, 3.662, 16.528], [3.591, 5.288, 17.38], [2.506, 6.19, 19.69], [9.54, 7.841, 16.484], [4.311, 3.83, 15.83], [3.145, 9.947, 19.973], [10.201, 0.131, 18.254], [1.39, 5.402, 13.64], [7.739, 5.255, 16.339], [1.307, 7.981, 19.155], [4.577, 5.198, 20.001], [6.224, 5.351, 21.478], [7.972, 6.572, 17.576], [4.691, 9.864, 15.894], [1.699, 7.139, 13.672], [8.735, 1.212, 19.362]]}, "structure_after_r2SCAN": {"cell_angstrom": [10.5, 10.5, 31.0], "elements": "O O O O O O Si O Si Si Si O O O O O Si Si Si O O O O O O Si Si Si O O O Si O O O O Si O O O O Si O O O O Si Si O O Si Si O O Si O O O O O Si Si Si Si O O O Si O O O Si O O Hf O O Hf O Hf O O O Hf O Hf O O O O Hf O Hf Hf Hf Hf O O O O O O Hf O O O Hf O Hf O O O O Hf O O Hf Hf O O O Hf O O Hf O Hf O O O Hf Hf O O O Hf Hf O O O O Hf O O O Ge O O O O Lu Ge O O Ge O O O O Ge O O O O Lu Lu O Lu O Ge Lu Lu O O O Ge O", "tags": "101110011011010001010010011000100001011110010000100011110011111001010101211122122221221112212111211211222111121122221212211221122111221221112221111111111111111111111111111111111", "positions_angstrom": [[7.724, 2.674, 9.982], [5.072, 6.774, 6.78], [5.526, 6.236, 10.323], [7.803, 4.57, 11.845], [3.02, 7.897, 14.534], [7.881, 7.636, 6.442], [1.552, 8.604, 6.785], [6.04, 8.751, 11.028], [3.946, 5.987, 10.08], [4.148, 9.952, 6.617], [8.438, 0.552, 12.096], [3.255, 7.478, 10.304], [2.979, 3.093, 6.687], [3.391, 2.412, 12.337], [3.766, 5.393, 8.509], [9.77, 1.144, 8.874], [4.413, 2.364, 6.918], [6.036, 9.439, 12.48], [8.202, 1.289, 9.278], [3.55, 4.848, 11.177], [1.189, 4.68, 8.268], [5.832, 3.13, 6.61], [0.998, 1.936, 14.322], [2.469, 7.542, 7.649], [9.342, 5.638, 5.721], [1.714, 8.085, 10.583], [3.554, 0.828, 12.152], [9.357, 4.074, 6.168], [6.7, 7.83, 8.634], [0.802, 9.751, 7.648], [0.934, 6.777, 10.07], [0.252, 5.694, 9.13], [4.373, 0.968, 6.07], [9.897, 6.681, 8.129], [2.63, 5.498, 6.186], [8.003, 6.952, 10.677], [3.447, 0.871, 9.071], [7.841, 2.014, 12.457], [1.081, 9.54, 10.058], [5.632, 3.246, 11.535], [9.668, 6.228, 12.459], [7.42, 2.819, 6.89], [1.883, 1.278, 8.888], [4.439, 4.318, 13.73], [0.444, 3.66, 6.08], [4.423, 2.023, 8.506], [1.805, 4.212, 6.812], [0.62, 0.262, 8.888], [7.524, 9.977, 12.88], [3.784, 10.035, 8.21], [9.432, 7.019, 6.589], [6.34, 7.835, 7.056], [2.234, 0.22, 12.879], [9.718, 4.931, 10.111], [6.561, 7.458, 10.187], [1.151, 4.472, 21.548], [8.34, 2.939, 5.482], [7.462, 1.465, 7.823], [4.924, 0.114, 12.712], [3.678, 0.479, 10.593], [4.257, 3.791, 12.23], [8.806, 5.668, 11.242], [4.236, 7.039, 17.314], [3.541, 6.37, 7.234], [8.438, 3.956, 7.566], [8.112, 0.211, 10.499], [2.795, 9.296, 5.912], [7.223, 3.136, 11.453], [5.598, 9.187, 6.492], [10.006, 0.504, 12.51], [0.24, 7.899, 6.045], [0.763, 0.493, 13.572], [7.742, 3.298, 23.317], [8.899, 4.494, 17.145], [7.04, 8.46, 18.264], [4.135, 1.996, 16.601], [7.741, 10.299, 23.318], [3.903, 1.545, 23.814], [6.336, 4.459, 16.305], [1.238, 6.794, 24.91], [7.785, 1.547, 25.274], [10.27, 6.796, 23.516], [10.269, 3.295, 23.518], [6.886, 3.56, 21.225], [2.532, 5.044, 25.286], [1.238, 3.294, 24.91], [0.825, 9.284, 17.196], [10.522, 6.707, 20.232], [7.256, 8.95, 16.138], [7.785, 5.046, 25.273], [6.492, 3.293, 24.904], [5.269, 7.15, 18.584], [9.155, 5.045, 23.802], [10.243, 3.283, 20.934], [1.686, 6.415, 21.391], [8.41, 10.547, 20.862], [0.092, 1.544, 25.33], [5.03, 3.378, 20.494], [0.184, 10.133, 20.073], [5.345, 1.543, 25.335], [3.533, 5.189, 21.699], [1.797, 8.431, 21.323], [1.238, 10.293, 24.91], [0.091, 5.045, 25.332], [2.491, 6.798, 23.328], [8.886, 4.653, 21.575], [9.172, 5.79, 19.034], [7.678, 3.904, 19.392], [2.983, 3.189, 21.148], [10.268, 10.294, 23.519], [7.727, 7.041, 19.735], [3.764, 1.282, 21.676], [5.016, 10.294, 23.522], [6.492, 6.793, 24.903], [2.532, 1.547, 25.287], [5.345, 8.543, 25.335], [5.085, 10.383, 20.5], [9.155, 1.544, 23.802], [9.178, 1.687, 21.749], [2.49, 3.299, 23.327], [7.742, 6.798, 23.317], [6.897, 7.521, 21.466], [6.873, 1.582, 16.803], [2.533, 8.546, 25.284], [3.904, 8.544, 23.813], [8.674, 8.652, 21.762], [1.639, 4.936, 18.094], [5.345, 5.044, 25.335], [7.784, 8.546, 25.272], [1.544, 8.14, 12.192], [1.882, 10.458, 21.228], [8.142, 2.708, 17.78], [0.091, 8.543, 25.332], [5.016, 3.294, 23.522], [8.848, 9.265, 18.1], [6.492, 10.293, 24.904], [9.156, 8.544, 23.802], [10.5, 4.076, 19.08], [6.626, 1.234, 21.01], [5.058, 8.621, 21.607], [5.016, 6.793, 23.521], [3.903, 5.044, 23.814], [2.49, 10.3, 23.328], [1.327, 1.948, 20.904], [3.07, 8.127, 17.408], [5.325, 0.787, 16.908], [9.906, 2.045, 16.732], [0.321, 7.256, 14.708], [0.257, 6.529, 17.72], [9.782, 4.046, 14.612], [2.464, 9.438, 15.755], [0.33, 2.993, 15.526], [2.806, 3.827, 19.271], [5.778, 8.274, 13.581], [10.148, 5.676, 14.029], [6.88, 9.327, 20.136], [0.589, 9.901, 14.724], [8.541, 6.318, 14.916], [5.518, 10.249, 18.34], [5.799, 8.624, 15.257], [5.211, 7.165, 16.018], [1.631, 3.838, 16.376], [3.638, 5.503, 17.265], [2.542, 6.392, 19.524], [9.593, 8.08, 16.265], [4.304, 3.972, 15.757], [3.138, 10.121, 19.782], [10.263, 0.334, 18.109], [1.458, 5.433, 13.552], [7.745, 5.442, 16.194], [1.4, 8.207, 19.003], [4.574, 5.378, 19.803], [6.244, 5.547, 21.279], [8.016, 6.782, 17.386], [4.751, 10.026, 15.698], [1.791, 7.158, 13.608], [8.737, 1.391, 19.169]]}, "run_times": ["melt and quench of 2 cells with the learned potential PET-MAD, 64 runs (177 atoms): 4,263 to 6,006 s each on 4 vCPUs (AMD EPYC).", "r²SCAN relaxation, 127 runs (177 atoms): 154 to 1,325 s each on 16 vCPUs (AMD EPYC, Intel Xeon).", "HSE06 single point, 4 runs (177 atoms): 616 to 988 s each on 16 vCPUs (AMD EPYC, Intel Xeon).", "r²SCAN relaxation (177 atoms): 655 s on 16 vCPUs (Intel Xeon)."]}